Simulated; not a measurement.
{"formula": "K2SmP2S7", "space_group": "C2", "property": "dielectric response", "method": {"name": "r²SCAN perturbation theory for the field, and r²SCAN+rVV10 finite displacements for the vibrations, at 0 K", "program": "our DFT code", "known_error": "In our tests against measurements, in r²SCAN, electronic permittivities of main-group and closed-shell compounds were typically 4% too high (65 crystals), and static ones under 20 were 4% off (85, mostly measured at room temperature), but no tested crystal had 4f in the core without being an oxide."}, "notes": ["The indices and the reflectance, at normal incidence, hold well below the gap and above the vibrations, and the polarisability is by Clausius and Mossotti's relation. A single permittivity is a mean over directions, and the single index and the reflectance follow from the mean electronic permittivity. The principal indices are listed lowest first, and the birefringence is their spread.", "Tensors have x along a and y in the plane of a and b, and a Born tensor is that of the atom at its site's listed position, with a row for each direction of the field. An element's sites are numbered in the structure's order.", "The listed frequencies are harmonic, at Γ and transverse, with each degenerate set given once. Stability away from Γ wasn't calculated.", "The static permittivity is for a cell that keeps its shape, so it leaves out any part from a piezoelectric strain.", "The remaining notes are on the crystal's structure and ground state.", "Sm is calculated as trivalent, with its 4f electrons held in the core, so their moment and levels are left out. Its PAW file is pslibrary's, regenerated with an added f projector that was set by agreement with VASP.", "Sm's empty 4f level may really lie below the conduction band, and narrow the gap.", "The gap in r²SCAN+rVV10 is usually too narrow, unless a real 4f level lies inside it."], "caution": "The crystal's structure or ground state is in some doubt; see the notes after the results.", "structure": {"cell": {"a": 22.51, "b": 6.695, "c": 8.484, "beta": 78.05}, "sites": [["K", "4c", 0.0263, 0, 0.2248], ["K", "4c", 0.1942, -0.0314, 0.637], ["Sm", "4c", 0.1558, 0.4847, 0.0482], ["P", "4c", 0.0304, 0.4971, 0.8796], ["P", "4c", 0.2004, 0.03, 0.226], ["S", "4c", 0.024, 0.4942, 0.279], ["S", "4c", 0.0819, 0.2483, 0.8832], ["S", "4c", 0.0821, 0.7446, 0.888], ["S", "4c", 0.2173, 0.4868, 0.7152], ["S", "4c", 0.1447, 0.7919, 0.2926], ["S", "4c", 0.1591, 0.276, 0.3401], ["S", "4c", 0.2166, 0.0917, 0.9824]], "relaxed_in": "r²SCAN+rVV10", "starting_structure": "a calculated one from the Materials Project"}, "values": {"static_permittivity": 8.01, "electronic_permittivity": 4.11, "ionic_permittivity": 3.9, "refractive_index": 2.03, "principal_refractive_indices": [1.851, 2.079, 2.143], "birefringence": 0.292, "reflectance_below_the_gap": 0.115, "electronic_polarisability_Å3_per_formula_unit": 38.0, "static_permittivity_tensor": [[9.87, 0, 0.16], [0, 8.84, 0], [0.16, 0, 5.33]], "electronic_permittivity_tensor": [[4.59, 0, 0.1], [0, 4.32, 0], [0.1, 0, 3.43]], "born_charges_e": [{"site": "K1", "mean": 1.18, "tensor": [[1.22, -0.02, 0.1], [-0.02, 1.46, 0.01], [-0.02, 0.01, 0.87]]}, {"site": "K2", "mean": 1.33, "tensor": [[1.07, -0.04, -0.01], [-0.04, 1.28, -0.04], [0.16, -0.06, 1.65]]}, {"site": "Sm", "mean": 3.26, "tensor": [[4.22, -0.04, 0.18], [-0.12, 3.29, -0.05], [-0.02, -0.18, 2.27]]}, {"site": "P1", "mean": 2.03, "tensor": [[3.2, -0.06, 0.91], [-0.03, 1.86, 0], [0.51, 0.02, 1.02]]}, {"site": "P2", "mean": 2.5, "tensor": [[2.68, -0.01, -0.3], [0.15, 3.39, -0.37], [-0.02, 0.04, 1.43]]}, {"site": "S1", "mean": -1.37, "tensor": [[-2.29, -0.04, -0.6], [-0.09, -0.69, -0.04], [-0.44, 0, -1.12]]}, {"site": "S2", "mean": -1.48, "tensor": [[-2.05, 0.47, -0.3], [0.42, -1.69, -0.08], [-0.07, -0.18, -0.71]]}, {"site": "S3", "mean": -1.51, "tensor": [[-2.08, -0.49, -0.23], [-0.48, -1.75, 0.1], [-0.07, 0.22, -0.71]]}, {"site": "S4", "mean": -1.44, "tensor": [[-2.01, -0.13, 0.13], [-0.23, -1.05, 0.02], [-0.17, 0.03, -1.26]]}, {"site": "S5", "mean": -1.54, "tensor": [[-1.21, -0.76, 0.05], [-0.75, -2.49, -0.14], [0.1, -0.08, -0.93]]}, {"site": "S6", "mean": -1.46, "tensor": [[-1.11, 0.58, -0.05], [0.52, -2.09, 0.05], [-0.05, -0.08, -1.17]]}, {"site": "S7", "mean": -1.5, "tensor": [[-1.64, 0.42, 0.14], [0.49, -1.51, 0.14], [0.08, 0.04, -1.34]]}], "infrared_active_frequencies_cm-1": [45, 48, 52, 57, 63, 64, 67, 75, 76, 79, 81, 87, 89, 91, 100, 101, 105, 110, 115, 118, 118, 118, 125, 133, 136, 139, 144, 148, 149, 153, 157, 164, 165, 167, 183, 184, 196, 199, 205, 210, 221, 232, 240, 241, 253, 256, 258, 270, 275, 277, 286, 287, 306, 309, 391, 427, 428, 450, 554, 555, 557, 558, 561, 565, 572, 577, 581, 622, 634], "permittivity_that_each_adds": [0.05, 0.19, 0.33, 0.03, 0.1, 0.01, 0.03, 0.1, 0.14, 0.0, 0.33, 0.0, 0.07, 0.04, 0.02, 0.04, 0.01, 0.23, 0.28, 0.29, 0.04, 0.0, 0.01, 0.14, 0.03, 0.0, 0.04, 0.31, 0.04, 0.04, 0.02, 0.03, 0.18, 0.04, 0.01, 0.0, 0.0, 0.0, 0.04, 0.0, 0.01, 0.01, 0.0, 0.04, 0.0, 0.01, 0.0, 0.09, 0.04, 0.03, 0.0, 0.01, 0.0, 0.03, 0.0, 0.0, 0.0, 0.02, 0.02, 0.01, 0.01, 0.11, 0.01, 0.0, 0.0, 0.03, 0.1, 0.0, 0.05], "other_optical_frequencies_cm-1": [], "highest_polar_longitudinal_frequency_cm-1": 648}, "ground_state": {"method": "r²SCAN+rVV10", "program": "our DFT code", "energy_above_hull_meV_per_atom": 0, "magnetic_order_without_4f_moments": "none"}, "notes_on_the_results": {"notes": ["Of the 3.90 that the ions add to the mean permittivity, 0.33 comes from the vibration at 52 cm⁻¹ (kinetic energy 57% S and 33% K) and 0.33 from that at 81 cm⁻¹ (50% K, 33% S and 15% P). The lowest vibration that adds 0.1 or more is at 48 cm⁻¹ (58% S, 24% K and 16% Sm), and adds 0.19. The polar vibrations' mean frequency, weighted by what each adds and taken over inverse squares, is 91 cm⁻¹.", "The lowest optical vibration's kinetic energy is 42% S, 32% K, 14% Sm and 13% P, and the highest one's 62% P and 37% S.", "The remaining notes are on the crystal's structure and ground state.", "The crystal's relaxation moved far from the starting structure."]}, "run_times": {"this_property": ["Our DFT code, r²SCAN+rVV10 finite-difference Γ-point phonons with their ground state (24 atoms, 36 k-points): 95 min on 16 vCPUs (Intel Xeon).", "Our DFT code, r²SCAN DFPT permittivity and Born charges with their ground state (24 atoms, 36 k-points, 240-point k-mesh for the field's response in a reduced basis): 17 min on 16 vCPUs (Intel Xeon).", "Together these used 30 vCPU-hours."]}}